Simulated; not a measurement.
{"formula": "BaCo3O6", "space_group": "C2/m", "property": "infrared spectrum", "method": {"name": "r²SCAN+U (U = 2.3 eV on Co), from the harmonic vibrations at Γ and the Born charges, with those charges from Berry phases, and with the electronic permittivity in PBEsol+U (U = 3.32 eV on Co)", "program": "dft", "known_error": "In our tests of r²SCAN on 200 measured infrared and Raman lines of 41 crystals, half of the frequencies were within 1.6% and nine in ten within 7%, soft ones worst, but no intensity was compared with a measurement; none of those tests was on a magnet."}, "notes": ["By symmetry, the optical modes are 6Ag + 6Bg, seen in Raman spectra alone; and 6Au + 9Bu, seen in infrared spectra alone.", "Only a few kinds of bond are examined in naming a mode's motion, so it may also stretch others.", "The lines are at their harmonic, transverse frequencies. Stability away from Γ wasn't calculated. Intensities are areas, averaged over directions and for a mole of the formula as it's written. A relative one has the largest as 100, and is null where symmetry forbids the line. Brackets give the direction of the field that is absorbed. Only the main shares of the kinetic energy are given.", "The remaining notes are on the crystal's structure and ground state.", "In our tests on oxides, the gap in r²SCAN with a U missed measured ones by 0.5 eV on average, and was about as often too wide as too narrow.", "r²SCAN+U can choose the wrong magnetic order, or give one to a crystal that really has none."], "caution": "Some of these results are doubtful; see the notes after them.", "values": {"infrared_active_lines": 15, "strongest_line_cm-1": 589, "its_intensity_km_per_mol": 2044, "total_intensity_km_per_mol": 5230, "highest_polar_longitudinal_frequency_cm-1": 677, "lines": [{"frequency_cm-1": 66, "symmetry": "Au (∥ b)", "relative_intensity": 2, "raman_active": false, "kinetic_energy": "Ba 66%, Co 23%"}, {"frequency_cm-1": 77, "symmetry": "Bu (⊥ b)", "relative_intensity": 2, "raman_active": false, "kinetic_energy": "Ba 66%, Co 22%"}, {"frequency_cm-1": 160, "symmetry": "Bu (⊥ b)", "relative_intensity": 12, "raman_active": false, "kinetic_energy": "Ba 66%, Co 20%"}, {"frequency_cm-1": 274, "symmetry": "Bg", "relative_intensity": null, "raman_active": true, "kinetic_energy": "Co 74%, O 26%"}, {"frequency_cm-1": 279, "symmetry": "Bu (⊥ b)", "relative_intensity": 0, "raman_active": false, "kinetic_energy": "Co 80%, O 20%"}, {"frequency_cm-1": 391, "symmetry": "Bg", "relative_intensity": null, "raman_active": true, "kinetic_energy": "Co 83%, O 17%"}, {"frequency_cm-1": 393, "symmetry": "Ag", "relative_intensity": null, "raman_active": true, "kinetic_energy": "Co 84%, O 16%"}, {"frequency_cm-1": 399, "symmetry": "Au (∥ b)", "relative_intensity": 0, "raman_active": false, "kinetic_energy": "Co 76%, O 24%"}, {"frequency_cm-1": 401, "symmetry": "Bu (⊥ b)", "relative_intensity": 0, "raman_active": false, "kinetic_energy": "Co 78%, O 22%"}, {"frequency_cm-1": 463, "symmetry": "Bg", "relative_intensity": null, "raman_active": true, "kinetic_energy": "O 95%"}, {"frequency_cm-1": 472, "symmetry": "Bu (⊥ b)", "relative_intensity": 0, "raman_active": false, "kinetic_energy": "O 82%, Co 18%", "motion": "stretches Co–O"}, {"frequency_cm-1": 474, "symmetry": "Bg", "relative_intensity": null, "raman_active": true, "kinetic_energy": "O 78%, Co 22%", "motion": "stretches Co–O"}, {"frequency_cm-1": 477, "symmetry": "Au (∥ b)", "relative_intensity": 0, "raman_active": false, "kinetic_energy": "O 89%"}, {"frequency_cm-1": 480, "symmetry": "Ag", "relative_intensity": null, "raman_active": true, "kinetic_energy": "O 92%"}, {"frequency_cm-1": 493, "symmetry": "Bu (⊥ b)", "relative_intensity": 2, "raman_active": false, "kinetic_energy": "O 84%, Co 16%", "motion": "stretches Co–O"}, {"frequency_cm-1": 493, "symmetry": "Ag", "relative_intensity": null, "raman_active": true, "kinetic_energy": "O 99%", "motion": "stretches Co–O"}, {"frequency_cm-1": 519, "symmetry": "Bg", "relative_intensity": null, "raman_active": true, "kinetic_energy": "O 95%", "motion": "stretches Co–O"}, {"frequency_cm-1": 525, "symmetry": "Bg", "relative_intensity": null, "raman_active": true, "kinetic_energy": "O 89%", "motion": "stretches Co–O"}, {"frequency_cm-1": 538, "symmetry": "Ag", "relative_intensity": null, "raman_active": true, "kinetic_energy": "O 93%", "motion": "stretches Co–O"}, {"frequency_cm-1": 557, "symmetry": "Au (∥ b)", "relative_intensity": 0, "raman_active": false, "kinetic_energy": "O 87%", "motion": "stretches Co–O"}, {"frequency_cm-1": 566, "symmetry": "Bu (⊥ b)", "relative_intensity": 11, "raman_active": false, "kinetic_energy": "O 85%, Co 15%", "motion": "stretches Co–O"}, {"frequency_cm-1": 574, "symmetry": "Au (∥ b)", "relative_intensity": 82, "raman_active": false, "kinetic_energy": "O 71%, Co 29%", "motion": "stretches Co–O"}, {"frequency_cm-1": 589, "symmetry": "Bu (⊥ b)", "relative_intensity": 100, "raman_active": false, "kinetic_energy": "O 70%, Co 30%", "motion": "stretches Co–O"}, {"frequency_cm-1": 598, "symmetry": "Ag", "relative_intensity": null, "raman_active": true, "kinetic_energy": "O 99%", "motion": "stretches Co–O"}, {"frequency_cm-1": 609, "symmetry": "Au (∥ b)", "relative_intensity": 18, "raman_active": false, "kinetic_energy": "O 95%", "motion": "stretches Co–O"}, {"frequency_cm-1": 612, "symmetry": "Ag", "relative_intensity": null, "raman_active": true, "kinetic_energy": "O 100%"}, {"frequency_cm-1": 619, "symmetry": "Bu (⊥ b)", "relative_intensity": 26, "raman_active": false, "kinetic_energy": "O 66%, Co 34%", "motion": "stretches Co–O"}]}, "structure": {"cell": {"a": 4.897, "b": 8.451, "c": 6.326, "beta": 103.55}, "sites": [["Ba", "2a", 0, 0, 0], ["Co", "2d", 0, 0.5, 0.5], ["Co", "4h", 0, 0.1674, 0.5], ["O", "4i", 0.2199, 0, 0.6576], ["O", "8j", 0.2128, 0.3347, 0.6595]], "relaxed_in": "r²SCAN+U (U = 2.3 eV on Co)", "starting_structure": "a guess, made by putting other elements into another crystal's structure, and relaxing or resizing it with learned potentials"}, "ground_state": {"method": "r²SCAN+U", "program": "dft", "energy_above_hull_meV_per_atom": 0, "magnetic_order": "antiferromagnetic"}, "notes_on_the_results": {"notes": ["HSE06 gave no electronic permittivity. The response to a field didn't converge with the k-points of our usual mesh, and no finer one was run. So PBEsol stood in for HSE06, with a U of 3.32 eV on Co. In our tests PBEsol+U's value was 8 to 34% above HSE06's in seven magnets, and 81% in one with a narrow gap, so it doesn't compare well with another crystal's in HSE06.", "The second strongest line, at 574 cm⁻¹, is 82% as strong as the strongest, so a small error could make them change places.", "The Born charges, as means over directions and each element's atoms, are 3.01 for Ba, 2.56 for Co and −1.78 for O. A line's dipole needn't follow from the mean Born charges, since their principal values run from 1.97 to 4.74 for Ba, from 0.68 to 4.32 for Co and from −2.63 to −1.08 for O."]}, "run_times": {"this_property": ["r²SCAN+U finite-difference Γ-point phonons with their ground state (20 atoms, 60 k-points, spin-polarised): 14 min on 16 vCPUs (Intel Xeon).", "r²SCAN+U single point with Berry-phase polarisation, 18 runs (20 atoms, 120 k-points, spin-polarised): 28 s to 2.2 min each on 16 vCPUs, summing to 23 min.", "HSE06 single point (20 atoms, 20 k-points, spin-polarised): 10 min on 16 vCPUs (Intel Xeon).", "HSE06 DFPT permittivity and Born charges with their ground state (20 atoms, 20 k-points, spin-polarised): 36 min on 32 vCPUs (Intel Xeon).", "PBEsol+U single point, 4 runs (20 atoms, spin-polarised): from 8 s (24 k-points, light settings) to 15 s (40 k-points) on 4 vCPUs, summing to 49 s.", "PBEsol+U single point (20 atoms, 144 k-points, spin-polarised): 23 s on 16 vCPUs (Intel Xeon).", "PBEsol+U search for the lowest filling of the orbitals, 2 runs (20 atoms, 12 k-points, spin-polarised, light settings): 18 to 79 s each on 4 vCPUs.", "PBEsol+U single point with band energies, 3 runs (20 atoms, 144 k-points, spin-polarised): from 13 s (bands at 31 k-points) to 3.0 min (bands at 175 k-points) on 16 vCPUs, summing to 3.7 min.", "PBEsol+U DFPT permittivity and Born charges with their ground state (20 atoms, 90 k-points, further k-points of its own for the field's response, spin-polarised): 1.8 min on 16 vCPUs (AMD EPYC).", "Together these used 33 vCPU-hours."]}}